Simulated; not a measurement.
{"formula": "Mg2Pd", "space_group": "Fd-3m", "property": "phonon-limited electrical resistivity", "method": {"name": "Harmonic phonons and their coupling to the electrons by linear response in r²SCAN, without spin–orbit coupling, and then the Boltzmann equation, whose result our own script scales to the converged plasma energy", "program": "dft", "known_error": "In our tests it gave 0.35 to 1.6 times the measured resistivities of 37 compounds, and typically 0.85 times."}, "notes": ["The mesh of phonons stands for a supercell 12 Å wide. The electrons' smearing of 0.4 eV, with which the phonons were calculated, can hide a weak charge-density wave. For the sums over the Fermi surface, the phonons and their coupling were interpolated onto a much denser mesh.", "The wire is a square one along an edge of the cubic cell, whose walls scatter every electron diffusely. Wires in other directions may differ: in our two tests on cubic metals, they gave up to 7% more in NiAl, and about twice as much in ReO₃.", "In our tests on 20 superconductors, λ in r²SCAN was typically 1.5 times the value inferred from experiment."], "caution": "Some of these results are doubtful; see the notes after them.", "values": {"resistivity_300K_microohm_cm": 17, "resistivity_rise_300K_percent_per_K": 0.36, "resistivity_77K_microohm_cm": 2.7, "resistivity_of_8nm_wire_along_best_of_three_axes_300K_microohm_cm": 35, "current_weighted_mean_free_path_300K_nm": 11, "drude_lifetime_300K_fs": 16, "electronic_thermal_conductivity_by_wiedemann_franz_300K_W_per_m_K": 44, "plasma_energy_eV": 4.4, "root_mean_square_fermi_speed_1e6_m_per_s": 0.6, "states_of_both_spins_at_fermi_level_per_eV_per_atom": 0.37, "electron_phonon_coupling_lambda": 0.27, "transport_electron_phonon_coupling": 0.28, "phonon_energy_below_which_half_of_the_transport_coupling_lies_meV": 13, "phonon_energy_below_which_half_of_the_resistivity_at_77K_lies_meV": 12}, "structure": {"origin_choice": 2, "cell": {"a": 12.027}, "sites": [["Mg", "16c", 0, 0, 0], ["Mg", "48f", 0.4307, 0.125, 0.125], ["Pd", "32e", 0.2164, 0.2164, 0.2164]], "relaxed_in": "r²SCAN", "starting_structure": "a calculated one from the Materials Project"}, "ground_state": {"method": "r²SCAN", "program": "dft", "energy_above_hull_meV_per_atom": 0, "magnetic_order": "none"}, "notes_on_the_results": {"notes": ["In μΩ cm, the resistivity is 1207 times the transport coupling, λ_tr, over the square of the plasma energy in eV, times 0.96 for how fully 300 K excites the phonons, and times 0.99 for the rest: the current favours the states that scatter least, and the bands change within kT of the Fermi level. The rise with temperature and the value at 77 K are by Ziman's formula, which at 77 K lay 10 to 80% above the full Boltzmann equation in our tests.", "The mean free path isn't scaled to the converged plasma energy, and its convergence with the mesh for the Fermi surface wasn't checked. With an eighth of the points on the mesh for the Fermi surface, the resistivity comes out within 1%, and the wire's differs by 1%. The full mesh's density of states is within 3% of the converged one. The phonons' own mesh wasn't refined. At q = (0.5, 0.5, 0.5) in the reciprocal axes of the cell that is given, where a distortion would double the primitive cell, the phonons are merely interpolated, so an instability there could be missed."]}, "run_times": {"this_property": ["r²SCAN single point, 2 runs (24 atoms): 23 s (3×3×3 k-mesh) and 56 s (6×6×6 k-mesh) on 4 vCPUs (Intel Xeon).", "r²SCAN relaxation (24 atoms, 5×5×5 k-mesh, 2 steps): 8 s on 16 vCPUs (AMD EPYC).", "r²SCAN DFPT electron–phonon coupling with its ground state, Boltzmann resistivity and Eliashberg equations (24 atoms, 108 k-points, 4-point q-mesh, 2,048-point fine k- and q-mesh): 38 min on 60 vCPUs (AMD EPYC).", "Together these used 38 vCPU-hours."]}}